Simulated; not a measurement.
{"formula": "DyMgPd", "space_group": "P-62m", "property": "relaxed structure and formation energy", "method": {"name": "r²SCAN", "program": "our DFT code", "known_error": "On compounds of trivalent lanthanides with 4f in the core in our tests, it missed measured volumes by 1.5% and five formation enthalpies by 0.1 eV per atom on average. Its competing phases and elements may have used one too. Put on one zero, their energies agreed within 0.13 meV per atom in nine of ten, but about one magnetic run in fifty ended in another state."}, "notes": ["A learned potential took the relaxation's first steps, and DFT finished it. No distortion of lower symmetry was looked for, except any that an order of spins or orbitals brings, so the crystal may be unstable against one.", "The hull is built from a list of measured and predicted phases of these elements, in the same method. Most of those were relaxed by a learned potential and then loosely by DFT, which in a few left the potential's cell as it was.", "The states at the Fermi level are averaged over about 0.1 eV.", "A label such as Pd1 counts that element's sites, in the structure's order.", "Our list of phases has no other structure of this formula, so none was compared.", "Dy is calculated as trivalent, with its 4f electrons held in the core, so their moment and levels are left out. Its PAW file is pslibrary's, regenerated with an added f projector that was set by agreement with VASP.", "Holding 4f in the core leaves false steps in formation energy from one lanthanide to the next. The energy above the hull mostly cancels these steps. A frozen 4f shell overstates the lanthanides' contraction. In our r²SCAN tests against measured cells, insulators' volumes were typically 2% too large with Pr or Nd and 1 to 2% too small with Dy to Tm, against 0.5% too large with Y, La or Lu."], "structure": {"cell": {"a": 7.433, "c": 4.024}, "sites": [["Dy", "3f", 0.413, 0, 0], ["Mg", "3g", 0.7565, 0, 0.5], ["Pd", "1a", 0, 0, 0], ["Pd", "2d", "1/3", "2/3", 0.5]], "relaxed_in": "r²SCAN", "before_relaxation": {"source": "a calculated one from the Materials Project", "space_group": "P-62m", "cell": {"a": 7.4, "c": 4.067}, "sites": [["Dy", "3f", 0.412, 0, 0], ["Mg", "3g", 0.7572, 0, 0.5], ["Pd", "1a", 0, 0, 0], ["Pd", "2d", "1/3", "2/3", 0.5]]}}, "values": {"formation_energy_eV_per_atom": -0.704, "energy_above_hull_meV_per_atom": 0, "band_gap_eV": 0.0, "states_at_fermi_level_per_eV_per_atom": 0.8, "unenhanced_sommerfeld_coefficient_mJ_per_K2_per_mol_of_atoms": 1.88, "density_g_per_cm3": 7.59, "volume_Å3_per_atom": 21.4, "magnetic_order_without_4f_moments": "none", "dimensions_of_bonding": 3, "is_polar": false, "nearest_neighbours_Å": {"Mg–Pd": 2.71, "Dy–Pd": 3.01}, "neighbours": {"Dy": "5 Pd (4 at 3.01 and 1 at 3.07 Å) and 6 Mg (2 at 3.25 and 4 at 3.35 Å)", "Mg": "4 Pd (2 at 2.71 and 2 at 2.87 Å), 2 Mg at 3.13 Å and 6 Dy (2 at 3.25 and 4 at 3.35 Å)", "Pd1": "6 Mg at 2.71 Å and 3 Dy at 3.07 Å", "Pd2": "3 Mg at 2.87 Å and 6 Dy at 3.01 Å"}, "shortest_distances_of_other_pairs_Å": {"Dy–Dy": 3.88}, "lowest_mixture_of_other_formulas": [{"formula": "Dy2MgPd2", "space_group": "P4/mbm", "share_of_atoms": 0.556, "formation_energy_eV_per_atom": -0.811, "structure_is_from": "the Materials Project"}, {"formula": "DyMg2Pd", "space_group": "Cmcm", "share_of_atoms": 0.444, "formation_energy_eV_per_atom": -0.537, "structure_is_by_analogy": true}], "energy_above_that_mixture_meV_per_atom": -14}, "notes_on_the_results": {"notes": ["The formation energy is relative to hcp Dy (taken without spin, though weak 5d moments would lower it by about 20 meV per atom), hcp Mg and fcc Pd (ferromagnetic in r²SCAN, unlike the real metal; the moments lower it by about 10 meV per atom).", "The relaxed crystal is itself among the listed phases, one from the Materials Project, and the Materials Project or the COD lists a sample in its space group.", "No lower state came from starting with parallel or opposed spins."]}, "run_times": {"relaxation_and_ground_state": ["The learned potential PET-OMat, first guess at the structure, which DFT may not use (9 atoms): 11 s on 4 vCPUs (AMD EPYC).", "Our DFT code, r²SCAN single point, 11 runs: from 7 s (9 atoms, 225 k-points, light settings) to 44 s (9 atoms, 54 k-points, spin-polarised) on 4 vCPUs (AMD EPYC), summing to 4.0 min.", "Our DFT code, r²SCAN single point, 3 runs (18 atoms, spin-polarised, light settings): from 32 s to 34 s (both of those: 180 k-points) on 16 vCPUs (AMD EPYC), summing to 99 s.", "Our DFT code, r²SCAN relaxation (9 atoms, 250 k-points, 5 steps): 21 s on 4 vCPUs (AMD EPYC).", "Our DFT code, r²SCAN relaxation (9 atoms, 637 k-points, 7 steps): 17 s on 16 vCPUs (AMD EPYC).", "Our DFT code, r²SCAN single point with band energies (9 atoms, 270 k-points, bands at 120 k-points): 11 s on 16 vCPUs (AMD EPYC).", "Together these used 52 vCPU-minutes."]}}